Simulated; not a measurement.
{"material": "amorphous La₅₀Zr₅₀ oxynitride with 25% N", "nominal_atomic_percent": {"La": 19.57, "N": 15.22, "O": 45.65, "Zr": 19.57}, "how_its_cells_were_made": "The learned potential PET-MAD-S 1.6 cooled 6 melts of about 99 atoms (starting temperature 4000 to 4300 K) at 88 to 94 K/ps, with its pressure corrected to DFT's, to 45% of their starting temperature, and then to 300 K in a few ps. VASP, in r²SCAN+rVV10 without spin, then relaxed each glass's atoms and volume at 0 K. Springs kept the hot anions from pairing. So fast a quench leaves more disorder than a real glass has, and the composition may really crystallise or unmix.", "cell": "Number 1 of 6. One cell's values scatter about the glass's.", "atoms_in_the_cell": {"La": 19, "N": 15, "O": 44, "Zr": 19}, "structure": {"method": "A learned potential's quench, last relaxed in r²SCAN+rVV10 by our DFT code.", "cubic_cell_side_angstrom": 11.563, "positions_angstrom": {"La": [[2.89, 11.34, 0.57], [2.0, 10.18, 8.91], [7.04, 11.56, 10.87], [1.77, 9.52, 3.67], [4.95, 11.37, 4.41], [2.11, 2.07, 3.67], [7.61, 10.06, 6.89], [8.46, 10.97, 3.35], [11.26, 7.4, 8.43], [1.19, 2.22, 8.23], [9.9, 2.04, 0.42], [7.28, 4.11, 10.18], [5.91, 6.14, 7.12], [4.04, 6.09, 3.86], [1.09, 5.12, 5.66], [10.61, 1.68, 5.44], [9.01, 4.78, 6.81], [10.56, 9.13, 0.8], [5.87, 2.23, 1.64]], "N": [[3.37, 9.3, 10.88], [6.6, 8.81, 11.03], [6.38, 1.08, 6.23], [6.74, 3.71, 7.45], [9.15, 7.47, 11.32], [8.24, 6.06, 4.56], [1.12, 8.82, 6.99], [3.4, 6.07, 7.18], [2.18, 4.52, 3.54], [8.17, 6.06, 8.64], [11.45, 4.15, 1.3], [7.65, 2.11, 0.16], [11.53, 11.5, 7.87], [9.45, 9.1, 8.4], [8.39, 8.72, 2.5]], "O": [[2.7, 0.77, 9.69], [1.62, 7.18, 9.72], [8.79, 5.35, 1.8], [3.51, 9.71, 5.21], [9.41, 11.16, 5.63], [1.17, 2.7, 5.9], [6.45, 5.89, 0.04], [10.74, 6.55, 6.25], [11.16, 5.99, 3.39], [11.04, 9.06, 4.21], [3.87, 2.41, 7.67], [6.8, 9.99, 4.63], [8.29, 0.06, 8.76], [6.52, 0.23, 2.56], [9.55, 4.2, 10.7], [6.43, 8.33, 8.29], [5.65, 4.61, 5.0], [2.59, 3.53, 9.73], [0.16, 2.19, 10.45], [9.56, 11.18, 11.37], [2.27, 2.05, 1.2], [10.46, 3.99, 5.02], [4.84, 0.85, 11.45], [5.17, 4.51, 2.19], [1.38, 9.4, 1.29], [8.0, 3.27, 3.23], [4.92, 3.64, 11.05], [5.41, 7.53, 5.34], [4.27, 2.08, 4.45], [8.63, 8.42, 5.59], [10.44, 2.02, 2.99], [0.22, 7.0, 0.71], [2.33, 5.12, 0.22], [0.73, 11.41, 4.94], [3.15, 6.91, 1.67], [0.06, 9.55, 10.2], [6.2, 1.67, 9.3], [3.88, 9.04, 8.12], [3.07, 11.42, 2.87], [6.24, 6.88, 2.68], [2.21, 7.29, 4.68], [9.43, 2.53, 7.29], [4.2, 6.51, 10.19], [0.8, 4.98, 8.13]], "Zr": [[4.54, 5.35, 0.45], [1.22, 5.57, 2.14], [5.18, 2.8, 6.18], [1.43, 3.28, 11.53], [2.14, 7.84, 0.1], [4.27, 2.08, 9.72], [7.55, 1.79, 7.7], [10.05, 7.32, 4.56], [7.4, 7.61, 0.96], [4.89, 8.4, 9.85], [10.07, 5.66, 0.33], [8.09, 7.87, 9.46], [7.12, 8.0, 4.2], [2.57, 5.53, 8.96], [11.29, 10.23, 6.18], [6.99, 4.93, 3.43], [3.05, 8.16, 6.44], [10.18, 10.8, 9.3], [9.98, 4.04, 3.11]]}}, "density": {"method": "The volume that VASP's r²SCAN+rVV10 gave after the learned potential's quench.", "known_error": "It was 4% from the measured density (root mean square) in 45 oxide glasses and dense films.", "g_per_cm3": 5.68}, "thermal_conductivity": {"method": "Calculated by the harmonic theory of Allen and Feldman, in r²SCAN+rVV10 without spin, by our plane-wave PAW DFT code. That relaxed the cell's atoms again at its volume, to 0.003 eV/Å, and found its force constants by perturbation theory, at 500 eV and Γ. They were interpolated to 4×4×4 wavevectors, with the long-ranged forces of the Born charges. A mode's diffusivity sums its couplings to the others by the heat flux, and we gave that sum's delta function a Gaussian's standard deviation of 0.99 meV, which is four spacings of the lower half of the modes. The modes have Bose–Einstein statistics, and the structure is frozen at every temperature. Anharmonicity, the long free paths of sound waves, any electrons' heat and a film's interfaces are left out.", "known_error": "It usually reads low, and it failed its check on films. For about 55 bulk oxide glasses at room temperature, it gave a median 0.8 of the measured value, and 0.65 to 1.1 for eight in ten. About a quarter of those were measured as diffusivities, which we multiplied by our own heat capacities. For 19 oxide and nitride films the median was 0.8 too, but that range was 0.5 to 1.6, and it predicted the changes between one laboratory's films no better than assuming none. In–Zn and In–Ga–Zn oxides read 0.45 to 0.75, and no oxide of Hf or Zr could be checked. Other temperatures are nearly unchecked, and the cold values can be much lower still, as Si₃N₄'s was at 100 K.", "cautions": ["Some of these results are doubtful; see the notes after them."], "at_300_k_w_per_m_k": 0.73, "along_x_y_and_z_at_300_k_w_per_m_k": [0.736, 0.719, 0.735], "by_temperature_w_per_m_k": {"100 K": 0.403, "150 K": 0.536, "200 K": 0.627, "250 K": 0.688, "300 K": 0.73, "400 K": 0.779, "500 K": 0.806, "600 K": 0.821}, "notes_on_the_results": {"cautions": ["In this cell, some interpolated modes away from Γ are imaginary, and are left out."]}}, "dielectric_response": {"method": "Perturbation theory in r²SCAN+rVV10 by our DFT code, on a shifted 2×2×2 mesh, with the ions' part from the harmonic modes at Γ. One soft mode can dominate that part in a cell.", "known_error": "These weren't themselves checked against measurements. In 356 oxide cells both constants were a median 2% above those of a method in VASP, whose static constant erred by about 25% against measured oxides. That one was 1.6 to 1.8 times too high for five of nine films with much La or Zr, and only 0.4 to 0.6 of the four highest measured constants, those of Nb₂O₅, SrTa₂O₆, LaLuO₃ and a bismuth borate.", "electronic_dielectric_constant": 5.01, "static_dielectric_constant": 26.1, "mean_born_charges_e": {"La": 4.14, "N": -3.26, "O": -2.67, "Zr": 4.62}}, "run_times": ["r²SCAN+rVV10 relaxation, perturbation theory with a field and Allen–Feldman sums in our DFT code (97 atoms): 621 s on 16 vCPUs (AMD EPYC)."]}